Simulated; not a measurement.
{"material": "amorphous SiO₂/largely crystalline HfO₂ with an oxide layer of 75% Ti and 25% W", "family": "dipole layers between amorphous silica and largely crystalline hafnia", "design": {"dopant": "W", "codopant": "Ti", "share": 75}, "added_cations_1e14_per_cm2": {"Ti": 5.44, "W": 1.81}, "method": "Learned potentials made this structure. NEP89 quenched the two films, and PET-MAD relaxed them, and then, with every mass set to 25 u, melted the middle of the stack at 5000 K, held it at 3200 K for 4.5 ps, cooled it to 1400 K in 9 ps and then to 100 K, and relaxed it. r²SCAN at 500 eV (PAW, Γ point, dipole correction) then relaxed it for up to 12 steps, towards 0.12 eV/Å. Atoms tagged 0 stayed where the potentials put them, and those tagged 2 moved as one body. The undoped stacks' and crystalline oxides' values were calculated beforehand in the DFT code, with the same PAW files. A threshold shift is the vacuum step of a blank, which is the same stack with a layer of HfO₂, less this stack's.", "check_against_measurements": "This method missed its check: for six elements, differences between mean shifts were 0.32 V off, where 0.25 was allowed and predicting no change gives 0.44. That supports a large change's direction, and not its size. The other quantities are unchecked. Measured with Ti alone, in other stacks: about +0.25 V for 1 nm of its oxide (Maeng et al., Applied Physics Letters 96, 082905, 2010). No measured shift was compared for W.", "limits": "There is no silicon channel, gate metal or fixed charge, and the layer was put at the interface by hand. The potentials have no explicit long-range electrostatics. PET-MAD's energies favour large dipoles more than r²SCAN's do, so it probably exaggerates differences between layers. The slab's free faces can set its gap. The melt's height is fixed by an assumed volume for each oxide, which the added thickness mostly repeats.", "note": "This is one small glass. Its step scatters from glass to glass by 0.6 to 1.2 V, depending on the layer, so only the mean of many is a prediction. A state's shares are as the DFT code divides it among the atoms, and another division would give other shares.", "zero_of_the_shifts": "The blank only adds HfO₂ to HfO₂, which should shift nothing, yet its vacuum step lies 0.26 ± 0.05 V from that of the stack with no layer, for an unknown cause. So the zero of these shifts is unsure by about that much, and those from the blank were mostly more negative than the measured ones. This layer's mean shift is negative from the blank and positive from the stack with no layer, so the calculation doesn't show which way it moves a threshold.", "threshold_shift_of_all_cells_V": {"mean": -0.244, "standard_error": 0.078, "cells": 125, "mean_from_the_stack_with_no_layer": 0.011}, "r2SCAN": {"vacuum_step_hafnia_less_silica_eV": -2.084, "slab_gap_eV": 3.306, "highest_filled_state_shares": {"Si": 0.0, "O": 0.95, "Hf": 0.04, "Ti": 0.0, "W": 0.0}, "lowest_empty_state_shares": {"Si": 0.0, "O": 0.19, "Hf": 0.04, "Ti": 0.74, "W": 0.02}, "threshold_shift_V": -0.22, "largest_force_left_eV_per_angstrom": 0.102, "dopants": {"Ti": {"effective_coordination_number": 3.97, "oxygen_bond_angstrom": 1.85, "share_of_its_oxygens_on_Si": 0.44, "share_of_its_oxygens_on_Hf": 0.48}, "W": {"effective_coordination_number": 4.42, "oxygen_bond_angstrom": 1.833, "share_of_its_oxygens_on_Si": 0.2, "share_of_its_oxygens_on_Hf": 0.6}}, "Si_O_Si_bridges": 39, "oxygens_on_one_Si": 18, "O_O_bonds": 0}, "structure_from_the_learned_potentials": {"cell_angstrom": [10.5, 10.5, 30.0], "elements": "Si O Si Si Si O O Si O O Si O O O O O Si O Si O O O O Si O Si Si O O O O Si O O O Si Si Si O O O Si Si Si Si O Si O O O O O O Si O O Si O O O O O O O O O Si O O Si O O Hf Hf O O O O Hf O Hf O O O O O O O Hf O O O O Hf Hf O O O Hf Hf O O Hf Hf O O O Hf O O O O O O O Hf Hf O Hf O O O O O O O O Hf O Hf O Hf Hf O O Hf O Hf O Hf O Hf Hf O Ti O Ti O O O Ti O O Ti O W O O O O O O O O W O Ti O Ti O", "tags": "00010100000110000111010101100011010000111011011010101100001101001110101121222121112211121121222212212221221122112221221111221112121121122122111111111111111111111111111111", "positions_angstrom": [[4.517, 4.554, 6.475], [3.075, 4.313, 7.168], [4.161, 9.939, 6.492], [5.501, 0.164, 11.476], [8.043, 7.101, 6.558], [4.24, 0.41, 10.492], [4.951, 3.144, 5.818], [3.866, 0.668, 8.973], [1.1, 3.578, 8.835], [8.564, 9.489, 8.924], [5.426, 1.963, 6.836], [9.359, 0.067, 11.316], [1.447, 3.193, 11.916], [9.339, 2.092, 8.563], [1.422, 2.11, 6.728], [8.844, 5.83, 5.961], [1.598, 0.598, 7.308], [2.042, 1.769, 16.279], [1.946, 9.64, 13.789], [8.385, 8.19, 11.112], [9.036, 8.365, 6.62], [5.947, 4.661, 12.139], [6.899, 2.22, 7.401], [0.534, 5.844, 13.571], [2.257, 0.732, 8.787], [4.905, 5.596, 11.282], [8.29, 9.671, 10.489], [7.51, 6.721, 8.055], [4.508, 1.939, 8.189], [8.569, 0.456, 6.666], [8.159, 2.891, 12.701], [8.624, 6.986, 12.131], [5.689, 4.797, 7.582], [0.772, 6.464, 15.069], [2.621, 10.382, 6.273], [6.006, 6.187, 8.354], [9.541, 4.578, 6.677], [8.461, 1.982, 7.182], [4.604, 6.909, 12.125], [5.643, 6.021, 9.911], [8.284, 9.966, 13.664], [9.264, 9.726, 7.456], [2.463, 3.108, 16.987], [1.808, 6.04, 16.307], [1.624, 3.633, 7.282], [0.462, 9.498, 13.142], [9.67, 10.461, 12.921], [5.227, 0.574, 6.02], [5.222, 9.417, 12.472], [0.638, 4.596, 6.418], [3.576, 4.695, 11.104], [5.017, 7.252, 7.633], [7.63, 7.193, 13.396], [4.467, 8.147, 13.129], [9.304, 4.631, 8.31], [4.519, 5.859, 5.484], [5.155, 7.275, 6.007], [0.322, 10.137, 7.501], [4.917, 1.224, 15.03], [6.834, 10.356, 10.642], [6.736, 7.377, 5.623], [1.91, 4.42, 16.26], [4.384, 8.617, 5.586], [4.37, 9.854, 8.132], [10.155, 6.84, 12.655], [9.609, 3.517, 10.756], [2.637, 4.194, 12.343], [8.979, 3.137, 6.16], [2.887, 8.412, 13.308], [10.008, 3.449, 9.195], [2.7, 0.517, 13.351], [2.001, 5.556, 12.969], [3.708, 2.934, 22.996], [1.861, 1.643, 20.308], [8.951, 1.523, 22.51], [3.71, 1.562, 24.47], [1.961, 4.052, 22.694], [1.578, 0.199, 18.75], [0.209, 2.937, 22.991], [8.32, 4.866, 20.335], [5.346, 6.634, 20.27], [10.279, 9.191, 17.816], [5.457, 1.523, 22.51], [3.706, 6.821, 24.441], [5.702, 9.883, 19.717], [2.122, 7.99, 19.093], [6.87, 2.872, 16.475], [1.963, 9.308, 22.682], [9.575, 7.049, 16.876], [9.839, 0.997, 16.089], [7.209, 4.382, 24.514], [9.551, 1.282, 18.914], [3.705, 4.379, 24.516], [0.212, 8.192, 22.962], [5.457, 5.53, 24.08], [8.957, 4.049, 22.699], [6.711, 8.366, 16.473], [3.714, 9.618, 24.5], [8.961, 0.267, 24.088], [6.97, 8.916, 18.462], [5.456, 4.05, 22.704], [0.211, 4.382, 24.509], [7.211, 8.188, 22.966], [5.429, 1.155, 20.532], [0.208, 6.822, 24.434], [5.454, 6.777, 22.488], [3.773, 2.766, 20.816], [8.908, 2.972, 20.176], [5.466, 9.306, 22.685], [1.961, 6.781, 22.484], [10.44, 8.316, 20.671], [8.466, 5.433, 16.525], [7.206, 1.564, 24.471], [0.213, 9.619, 24.5], [0.21, 1.563, 24.461], [5.237, 1.353, 16.932], [3.713, 8.189, 22.964], [7.206, 6.822, 24.442], [0.975, 0.147, 16.736], [3.866, 7.949, 20.857], [8.438, 7.343, 18.508], [2.22, 3.06, 18.641], [8.953, 6.778, 22.485], [7.215, 9.619, 24.505], [3.484, 0.313, 20.51], [5.865, 4.999, 18.996], [8.395, 9.753, 19.756], [1.96, 5.53, 24.073], [7.14, 2.359, 20.887], [7.206, 2.936, 22.997], [5.419, 2.178, 18.856], [9.032, 6.613, 20.365], [8.958, 5.53, 24.075], [3.471, 5.521, 20.01], [7.092, 7.59, 20.679], [5.464, 0.268, 24.089], [1.964, 1.525, 22.508], [8.465, 1.69, 17.229], [8.961, 9.307, 22.683], [1.964, 0.268, 24.086], [3.246, 6.762, 16.334], [3.604, 9.332, 19.158], [4.206, 3.815, 19.114], [5.164, 7.718, 18.466], [4.086, 1.684, 13.548], [3.527, 3.416, 13.456], [7.562, 8.544, 14.624], [10.216, 1.42, 13.369], [4.119, 10.315, 17.493], [6.996, 3.148, 10.042], [2.019, 6.716, 20.349], [8.481, 3.458, 18.259], [5.238, 7.896, 14.546], [5.079, 7.213, 16.346], [9.107, 8.236, 15.393], [7.513, 3.958, 11.448], [0.456, 5.884, 20.266], [5.472, 1.51, 12.364], [0.419, 0.3, 20.927], [7.026, 0.313, 17.456], [8.272, 5.656, 11.272], [5.812, 5.655, 16.404], [10.251, 4.422, 13.676], [0.314, 2.916, 20.87], [10.171, 9.846, 19.6], [0.815, 6.402, 17.517], [10.227, 3.002, 12.544], [1.768, 9.515, 15.391], [7.12, 4.533, 17.272], [4.1, 3.231, 17.059]]}, "structure_after_r2SCAN": {"cell_angstrom": [10.5, 10.5, 30.0], "elements": "Si O Si Si Si O O Si O O Si O O O O O Si O Si O O O O Si O Si Si O O O O Si O O O Si Si Si O O O Si Si Si Si O Si O O O O O O Si O O Si O O O O O O O O O Si O O Si O O Hf Hf O O O O Hf O Hf O O O O O O O Hf O O O O Hf Hf O O O Hf Hf O O Hf Hf O O O Hf O O O O O O O Hf Hf O Hf O O O O O O O O Hf O Hf O Hf Hf O O Hf O Hf O Hf O Hf Hf O Ti O Ti O O O Ti O O Ti O W O O O O O O O O W O Ti O Ti O", "tags": "00010100000110000111010101100011010000111011011010101100001101001110101121222121112211121121222212212221221122112221221111221112121121122122111111111111111111111111111111", "positions_angstrom": [[4.517, 4.554, 6.475], [3.075, 4.313, 7.168], [4.161, 9.939, 6.492], [5.597, 0.285, 11.463], [8.043, 7.101, 6.558], [4.32, 0.467, 10.485], [4.951, 3.144, 5.818], [3.866, 0.668, 8.973], [1.1, 3.578, 8.835], [8.564, 9.489, 8.924], [5.426, 1.963, 6.836], [9.524, 0.181, 11.255], [1.553, 3.407, 11.938], [9.339, 2.092, 8.563], [1.422, 2.11, 6.728], [8.844, 5.83, 5.961], [1.598, 0.598, 7.308], [2.385, 2.146, 16.43], [2.133, 9.858, 13.847], [8.505, 8.332, 11.211], [9.036, 8.365, 6.62], [6.059, 4.798, 12.183], [6.899, 2.22, 7.401], [0.708, 6.035, 13.67], [2.257, 0.732, 8.787], [5.017, 5.746, 11.341], [8.396, 9.774, 10.498], [7.51, 6.721, 8.055], [4.508, 1.939, 8.189], [8.569, 0.456, 6.666], [8.268, 3.059, 12.769], [8.785, 7.143, 12.239], [5.689, 4.797, 7.582], [1.007, 6.728, 15.129], [2.621, 10.382, 6.273], [6.006, 6.187, 8.354], [9.541, 4.578, 6.677], [8.461, 1.982, 7.182], [4.773, 7.034, 12.249], [5.713, 6.12, 9.937], [8.491, 10.152, 13.623], [9.264, 9.726, 7.456], [2.787, 3.506, 17.124], [2.064, 6.418, 16.382], [1.624, 3.633, 7.282], [0.689, 9.71, 13.115], [9.871, 10.63, 12.857], [5.227, 0.574, 6.02], [5.37, 9.546, 12.472], [0.638, 4.596, 6.418], [3.672, 4.881, 11.138], [5.017, 7.252, 7.633], [7.849, 7.38, 13.548], [4.651, 8.312, 13.214], [9.304, 4.631, 8.31], [4.519, 5.859, 5.484], [5.155, 7.275, 6.007], [0.322, 10.137, 7.501], [5.199, 1.599, 15.122], [6.958, 10.497, 10.664], [6.736, 7.377, 5.623], [2.188, 4.8, 16.407], [4.384, 8.617, 5.586], [4.37, 9.854, 8.132], [10.325, 7.021, 12.742], [9.681, 3.602, 10.773], [2.757, 4.376, 12.386], [8.979, 3.137, 6.16], [3.078, 8.6, 13.449], [10.008, 3.449, 9.195], [2.936, 0.716, 13.435], [2.16, 5.736, 13.045], [4.065, 3.435, 23.142], [2.193, 2.112, 20.447], [9.308, 2.024, 22.656], [4.067, 2.063, 24.616], [2.318, 4.553, 22.839], [1.86, 0.652, 18.885], [0.566, 3.438, 23.137], [8.732, 5.358, 20.449], [5.697, 7.108, 20.41], [10.604, 9.619, 17.946], [5.813, 2.024, 22.656], [4.063, 7.322, 24.587], [6.052, 10.365, 19.848], [2.495, 8.426, 19.205], [7.186, 3.311, 16.593], [2.32, 9.809, 22.828], [9.859, 7.496, 16.996], [10.166, 1.454, 16.22], [7.565, 4.883, 24.66], [9.849, 1.747, 19.053], [4.062, 4.88, 24.662], [0.568, 8.693, 23.108], [5.813, 6.031, 24.225], [9.314, 4.55, 22.845], [6.953, 8.78, 16.548], [4.071, 10.119, 24.646], [9.318, 0.768, 24.233], [7.272, 9.39, 18.545], [5.813, 4.551, 22.85], [0.567, 4.883, 24.654], [7.568, 8.689, 23.112], [5.769, 1.642, 20.668], [0.564, 7.323, 24.58], [5.811, 7.278, 22.634], [4.141, 3.261, 20.96], [9.252, 3.443, 20.317], [5.822, 9.807, 22.83], [2.318, 7.282, 22.629], [10.791, 8.823, 20.812], [8.756, 5.873, 16.656], [7.562, 2.065, 24.617], [0.57, 10.12, 24.646], [0.567, 2.064, 24.607], [5.554, 1.805, 17.016], [4.069, 8.69, 23.109], [7.562, 7.323, 24.588], [1.274, 0.542, 16.826], [4.22, 8.438, 21.003], [8.731, 7.806, 18.623], [2.559, 3.481, 18.777], [9.309, 7.279, 22.63], [7.572, 10.12, 24.651], [3.824, 0.804, 20.623], [6.216, 5.452, 19.169], [8.729, 10.185, 19.849], [2.317, 6.031, 24.218], [7.478, 2.862, 21.028], [7.563, 3.436, 23.143], [5.755, 2.632, 18.975], [9.37, 7.124, 20.505], [9.315, 6.03, 24.22], [3.84, 5.987, 20.166], [7.438, 8.056, 20.838], [5.82, 0.768, 24.234], [2.321, 2.026, 22.654], [8.78, 2.147, 17.354], [9.318, 9.808, 22.828], [2.321, 0.769, 24.232], [3.495, 7.158, 16.408], [3.954, 9.797, 19.3], [4.549, 4.274, 19.242], [5.488, 8.176, 18.607], [4.305, 1.902, 13.615], [3.676, 3.602, 13.476], [7.805, 8.806, 14.689], [10.372, 1.597, 13.332], [4.463, 10.759, 17.622], [7.105, 3.31, 10.072], [2.394, 7.185, 20.494], [8.771, 3.902, 18.4], [5.467, 8.164, 14.624], [5.333, 7.616, 16.466], [9.373, 8.596, 15.463], [7.624, 4.1, 11.495], [0.814, 6.406, 20.418], [5.592, 1.639, 12.347], [0.741, 0.795, 21.059], [7.353, 0.755, 17.54], [8.426, 5.791, 11.416], [6.077, 6.07, 16.593], [10.418, 4.61, 13.777], [0.663, 3.402, 21.006], [10.509, 10.331, 19.72], [1.103, 6.846, 17.597], [10.351, 3.216, 12.584], [1.899, 9.841, 15.451], [7.434, 4.964, 17.42], [4.42, 3.663, 17.177]]}, "run_times": ["melt and quench of 2 cells with the learned potential PET-MAD, 64 runs (170 atoms): 3,708 to 6,446 s each on 4 vCPUs (AMD EPYC).", "r²SCAN relaxation, 128 runs (170 atoms): 111 to 1,023 s each on 16 vCPUs (AMD EPYC, Intel Xeon).", "HSE06 single point, 4 runs (170 atoms): 633 to 946 s each on 16 vCPUs (AMD EPYC, Intel Xeon)."]}